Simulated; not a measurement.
{"formula": "CdGeAs2", "space_group": "I-42d", "property": "point defect", "of": {"defect": "interstitial Ge"}, "method": {"name": "r²SCAN+rVV10 supercell at one k-point, searched from several starting structures in PBEsol, corrected for its size, and set against HSE06's band edges", "program": "VASP 6.6.1, with our DFT code for the band edges and the permittivity, and pydefect 0.10.1 for the correction", "known_error": "This sort of defect wasn't checked systematically, but donors' levels deeper than 0.1 eV were 0.4 eV from measured ones on average, and anion vacancies' 0.6 eV; formation energies were 0.5 eV off for Schottky and Frenkel pairs, nearly all in halides, and a like calculation of neutral oxygen vacancies was 0.8 eV off."}, "caution": "Some of these results are doubtful; see the notes after them.", "values": {"host_band_gap_eV": 0.52, "stable_charges": [2, 1, 0], "further_charges_may_be_stable": true, "transition_levels": [{"charges": "+2/+1", "above_valence_band_eV": 0.51, "below_conduction_band_eV": 0.01, "kind": "shallow donor"}, {"charges": "+1/0", "above_valence_band_eV": 0.52, "below_conduction_band_eV": 0.0, "kind": "shallow donor"}], "formation_energy_with_fermi_level_at_valence_band_top_eV": {"+3": 2.8, "+2": 2.02, "+1": 2.52, "0": 3.04}, "formation_energy_with_fermi_level_in_mid_gap_eV": 2.54, "growth_for_these_energies": {"favours_the_defect": "most", "chemical_potentials_from_elements_at_0_K_eV": {"Ge": 0.0}, "in_equilibrium_with": ["elemental Ge"]}, "opposite_growth": {"chemical_potentials_from_elements_at_0_K_eV": {"Ge": -0.12}, "in_equilibrium_with": ["solid Cd₂GeAs₄ from the Materials Project"], "adds_to_formation_energy_eV": 0.12}}, "structure": {"cell": {"a": 5.957, "c": 11.236}, "sites": [["Cd", "4a", 0, 0, 0], ["Ge", "4b", 0, 0, 0.5], ["As", "8d", 0.2784, 0.25, 0.125]], "relaxed_in": "r²SCAN+rVV10", "starting_structure": "a calculated one from the Materials Project"}, "ground_state": {"method": "r²SCAN+rVV10", "program": "our DFT code", "energy_above_hull_meV_per_atom": 0, "magnetic_order": "none"}, "notes_on_the_results": {"notes": ["Charges from +4 to 0 were calculated, in a supercell of 48 atoms whose images lie 11.0 Å apart. There, at one mean-value k-point, away from Γ, VASP relaxed 19 defect structures with PBEsol, and then, with r²SCAN+rVV10, the best at each charge that the defect held. A relaxation stops, often at its first step in the second functional, once it is predicted to gain under 4 meV more in the first or 8 meV in the second, and that gain is counted. One that runs out of steps may have up to 50 meV left. The size correction (after Kumagai and Oba) uses a static permittivity of 15.2 to 15.7 by axis, from our DFT code's perturbation theory with r²SCAN. That functional gives this crystal a direct gap of only 0.18 eV, so the permittivity is a rough one, from a coarse k-mesh that avoids the points of high symmetry.", "Aligned by the mean electrostatic potential, HSE06's valence-band top lies 0.15 eV below r²SCAN+rVV10's, and its conduction-band bottom 0.21 eV above r²SCAN+rVV10's, whose gap is 0.16 eV with the supercell's settings. Unless it is said below, a deep level stays put while those edges move, so its depth changes by that edge's shift.", "The level (+2/+1) is shallow: no deeper state of its electron was found by a search that began in PBEsol, and a hydrogen-like model with a calculated band mass of 0.055 free-electron masses binds it by roughly 0.013 eV. The level (+1/0) is shallow: no deeper state of its electron was found by a search that began in PBEsol, and a hydrogen-like model with a calculated band mass of 0.055 free-electron masses binds it by under 0.01 eV.", "At a charge of +2, it has 2 Cd at 2.77 Å, 6 As at 2.79 to 3.13 Å and 2 Ge at 2.86 Å.", "At a charge of 0 it or the atoms near it can rearrange, but the best such structure that was found misses being stable by 0.08 eV where it comes nearest: it has 5 As at 2.55 to 2.99 Å, 2 Cd at 2.77 to 2.87 Å and 2 Ge at 2.95 to 3.02 Å.", "No run was made at a negative charge, since the search stops where PBEsol shows no level of the defect's own for more electrons, so such a state isn't ruled out.", "With the Fermi level at the valence-band top, the formation energy is 3.67 eV at a charge of +4. By these runs that charge is never stable, and in a larger cell the defect may not keep it.", "At a charge of +3, where it isn't stable, the last carriers may be the band's own, which only so small a cell holds near the defect. Only its likeliest places were calculated, so a lower one may have been missed. With so narrow a gap in r²SCAN the bands are far from parabolic, so the band mass is rough, and so is a shallow level's depth. Only the nearest neighbours are listed, so longer bonds may be left out.", "The remaining notes are on the crystal's structure and ground state.", "In r²SCAN+rVV10, a gap as narrow as this crystal's is often half the real one, or less."]}, "run_times": {"this_property": ["Our DFT code, r²SCAN single point, 2 runs (8 atoms): 5 s (75 k-points) and 8 s (200 k-points) on 4 vCPUs (AMD EPYC).", "Our DFT code, r²SCAN single point with band energies, 4 runs (8 atoms): from 6 s (147 k-points, bands at 3 k-points) to 13 s (5×5×5 k-mesh, bands at 4 k-points) on 4 vCPUs (AMD EPYC), summing to 39 s.", "Our DFT code, HSE06 single point (8 atoms, 75 k-points): 23 s on 16 vCPUs (AMD EPYC).", "Our DFT code, HSE06 single point with band energies (8 atoms, 75 k-points, bands at 3 k-points): 57 s on 16 vCPUs (AMD EPYC).", "Our DFT code, r²SCAN DFPT permittivity and Born charges with their ground state (8 atoms, 75 k-points): 13 min on 4 vCPUs (AMD EPYC).", "Our DFT code, r²SCAN DFPT Γ-point phonons with their ground state (8 atoms, 75 k-points): 9.9 min on 16 vCPUs (AMD EPYC).", "pydefect, finite-size charge corrections, 18 runs: 2 s each on 4 vCPUs (AMD EPYC), summing to 36 s.", "Its runs, timed or not, include those on the perfect crystal, and any on an element, but not those behind its hull of competing phases."]}}